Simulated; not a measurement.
{"formula": "Y2Ir4Ga3Sn", "space_group": "P-4m2", "property": "electric field gradients and quadrupole couplings", "method": {"name": "r²SCAN", "program": "dft", "known_error": "These runs use's own PAW data, which differ from the ground state's."}, "notes": ["The gradients are for atoms at rest. Vzz is the tensor's principal value of largest size. A coupling is the size of eQVzz/h, for the isotope's tabulated quadrupole moment Q (Stone, IAEA, INDC(NDS)-0833, 2021). A site's number counts its element's sites in the structure's order.", "Spin–orbit coupling is left out, which can move the gradients at and beside Ir and Sn. In our tests it moved some heavy elements' by next to nothing, and Bi's in Bi₂Se₃ by over half."], "caution": "Some of these results are doubtful; see the notes after them.", "structure": {"cell": {"a": 4.248, "c": 10.373}, "sites": [["Y", "2g", 0, 0.5, 0.2246], ["Ir", "1a", 0, 0, 0], ["Ir", "1b", 0.5, 0.5, 0], ["Ir", "2g", 0, 0.5, 0.6423], ["Ga", "1c", 0.5, 0.5, 0.5], ["Ga", "2g", 0, 0.5, 0.8765], ["Sn", "1d", 0, 0, 0.5]], "relaxed_in": "r²SCAN", "starting_structure": "a calculated one from the Alexandria database"}, "values": {"sites": {"Y": {"Vzz_1e21_V_per_m2": 2.13, "asymmetry": 0.11}, "Ir1": {"Vzz_1e21_V_per_m2": 26.9, "asymmetry": 0.0, "Vzz_axis": "along c", "isotope": "191Ir", "quadrupole_coupling_size_MHz": 531, "highest_NQR_line_MHz": 266}, "Ir2": {"Vzz_1e21_V_per_m2": 27.2, "asymmetry": 0.0, "Vzz_axis": "along c", "isotope": "191Ir", "quadrupole_coupling_size_MHz": 537, "highest_NQR_line_MHz": 269}, "Ir3": {"Vzz_1e21_V_per_m2": -11.1, "asymmetry": 0.59, "Vzz_axis": "along c (towards a neighbouring Ga)", "isotope": "191Ir", "quadrupole_coupling_size_MHz": 220, "highest_NQR_line_MHz": 116}, "Ga1": {"Vzz_1e21_V_per_m2": -1.67, "asymmetry": 0.0, "isotope": "69Ga", "quadrupole_coupling_size_MHz": 6.91, "highest_NQR_line_MHz": 3.46}, "Ga2": {"Vzz_1e21_V_per_m2": -4.08, "asymmetry": 0.0, "isotope": "69Ga", "quadrupole_coupling_size_MHz": 16.9, "highest_NQR_line_MHz": 8.43}, "Sn": {"Vzz_1e21_V_per_m2": -4.69, "asymmetry": 0.0}}}, "ground_state": {"method": "r²SCAN", "program": "dft", "energy_above_hull_meV_per_atom": 36, "magnetic_order": "none"}, "notes_on_the_results": {"notes": ["By Löwdin's projections in the DFT code, Ir1's d orbitals hold 8.12 electrons, and dxy + dx²−y² − (dxz + dyz)/2 − dz² is −0.16, with z along the axis of Vzz; Ir2's d orbitals hold 8.12 electrons, and dxy + dx²−y² − (dxz + dyz)/2 − dz² is −0.16, with z along the axis of Vzz; Ir3's d orbitals hold 8.26 electrons, and dxy + dx²−y² − (dxz + dyz)/2 − dz² is +0.06, with z along the axis of Vzz. These counts move charge from anions to cations, so they compare only between sites with like neighbours, and to about 0.03 electron. A positive imbalance makes Vzz more positive, but uneven p orbitals, which aren't counted, often outweigh it.", "The gradient at Ir1, Ir2 and Ir3 is less sure than the known error says.", "At Y, Ga1, Ga2 and Sn, a coarser mesh of k-points may change the gradient by up to a quarter, or by 0.04 × 10²¹ V/m² where it is small."]}, "run_times": {"this_property": ["r²SCAN single point with electric field gradients (10 atoms, 2,250 k-points): 2.2 min on 4 vCPUs (Intel Xeon).", "r²SCAN single point with electric field gradients on a coarser k-mesh as a check (10 atoms, 968 k-points): 53 s on 4 vCPUs (Intel Xeon).", "r²SCAN single point (10 atoms, 486 k-points): 55 s on 4 vCPUs (AMD EPYC).", "Together these used 16 vCPU-minutes."]}}